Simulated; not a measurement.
{"formula": "MgCd2S3", "space_group": "Cmc2_1", "property": "surface energy and band edges", "of": {"face": "(1 0 0)", "termination": "CdS, with MgS at 2.02 Å beneath it as cut"}, "method": {"name": "r²SCAN on a slab, with HSE06 for the band edges that are marked so", "program": "dft", "known_error": "In our tests on ten faces, ionisation energies were on average 0.4 eV off in HSE06 and 0.8 in r²SCAN, and up to 1.1 and 1.7 too low (MgO), and seven faces' affinities 0.3 and 0.4 eV off on average, and up to 0.9 and 1.2; the surface energy is untested."}, "notes": ["The cut breaks 8.4 Cd–S (2.54 Å) bonds per nm², for the two new faces together.", "The slab is bare and stoichiometric. A learned potential (PET-OMat) chose its cut and starting positions, from which r²SCAN relaxed it, with its middle held. A reconstruction may have been missed.", "The remaining notes are on the crystal's structure and ground state.", "The gap in r²SCAN is typically 20 to 30% too narrow, by our tests."], "values": {"surface_energy_J_per_m2": 0.46, "ionisation_energy_eV": 6.67, "electron_affinity_eV": 4.26, "ionisation_energy_hse06_eV": 7.04, "electron_affinity_hse06_eV": 4.1, "gap_at_face_eV": 2.41, "tensile_surface_stress_averaged_over_directions_N_per_m": 0.1, "outer_atoms_move_out_from_slab_middle_A": {"S": 0.12, "Cd": -0.45}}, "structure": {"cell": {"a": 12.341, "b": 7.125, "c": 6.669}, "sites": [["Mg", "4a", 0, 0.1645, 0], ["Cd", "8b", 0.1652, 0.3313, 0.4989], ["S", "4a", 0, 0.1559, 0.3675], ["S", "8b", 0.1617, 0.3289, 0.8817]], "relaxed_in": "r²SCAN", "starting_structure": "a calculated one from the Alexandria database", "slab": {"atoms": 36, "thickness_A": 18.5, "surface_cell": {"a": 6.67, "b": 7.12, "gamma": 90.0}}}, "ground_state": {"method": "r²SCAN", "program": "dft", "energy_above_hull_meV_per_atom": 8, "magnetic_order": "none"}, "run_times": {"this_property": ["The learned potential PET-OMat, first guess at the structure, which DFT may not use (12 atoms): 12 s on 4 vCPUs (Intel Xeon).", "The learned potential PET-OMat, screening and relaxations of candidate slabs, 3 runs (at most 128 atoms): from 28 s (1 face) to 7.8 min (12 faces) on 16 vCPUs (AMD EPYC), summing to 9.1 min.", "r²SCAN relaxation in a fixed cell (24 atoms, 9 k-points, cell with vacuum, 4 steps): 1.8 min on 4 vCPUs (AMD EPYC 7R43).", "r²SCAN relaxation in a fixed cell, 6 runs (cell with vacuum): from 17 s (24 atoms, 9 k-points, 4 steps) to 49 s (60 atoms, 6 k-points, 6 steps) on 16 vCPUs, summing to 2.8 min.", "r²SCAN relaxation in a fixed cell (36 atoms, 6 k-points, cell with vacuum, 4 steps): 4 s on one H100 GPU.", "r²SCAN single point, 12 runs: from 9 s (24 atoms, 4 k-points, cell with vacuum) to 80 s (36 atoms, 6 k-points, cell with vacuum) on 4 vCPUs, summing to 4.5 min.", "r²SCAN single point, 4 runs (cell with vacuum): from 13 s to 31 s (both of those: 36 atoms, 9 k-points) on 16 vCPUs, summing to 87 s.", "r²SCAN single point with band energies, 4 runs (cell with vacuum): from 28 s (36 atoms, 9 k-points, bands at 16 k-points) to 2.4 min (60 atoms, 6 k-points, bands at 14 k-points) on 16 vCPUs, summing to 5.2 min.", "r²SCAN single point with band energies, 2 runs (12 atoms, bands at 1 k-point): 13 s (3×3×3 k-mesh) and 19 s (36 k-points) on 4 vCPUs (Intel Xeon).", "HSE06 single point (12 atoms, 36 k-points): 14 s on 16 vCPUs (AMD EPYC).", "HSE06 single point, 4 runs (cell with vacuum): from 20 s to 51 s (both of those: 24 atoms, 4 k-points) on 16 vCPUs, summing to 2.4 min.", "Together these used 6.1 vCPU-hours and 4 s of an H100.", "These runs were for 4 cuts of its faces together."]}}